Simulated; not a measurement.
{"formula": "PdAuBi2", "space_group": "P-3m1", "property": "surface energy and work function", "of": {"face": "(1 0 -1 1)", "terminations": ["Bi, with Au at 0.19 Å beneath it as cut", "Pd, with Bi at 1.41 Å beneath it as cut"]}, "method": {"name": "r²SCAN on a slab", "program": "dft", "known_error": "In our r²SCAN tests, work functions were 0.2 eV too low on average and up to 0.7 (37 faces of 16 crystals), and five elements' mean surface energies within 21% of measurement; compounds' are untested."}, "notes": ["The surface stress is rough: in our test on one face of a metal, it went from 0.8 to 1.9 N/m with the mesh and the thickness.", "The cut breaks 9.9 Pd–Bi (2.87 Å), 6.6 Au–Bi (3.00 Å) and 3.3 Pd–Au (2.82 Å) bonds per nm², for the two new faces together.", "The slab's two sides differ, so its energy and stress are their means, and any pair of numbers is in the order of the terminations.", "The slab is bare and stoichiometric. A learned potential (PET-OMat) chose its cut and starting positions, from which r²SCAN relaxed it, with its middle held. A reconstruction may have been missed, and no other thickness was tried.", "The values leave out spin–orbit coupling."], "structure": {"cell": {"a": 4.452, "c": 5.634}, "sites": [["Pd", "1a", 0, 0, 0], ["Au", "1b", 0, 0, 0.5], ["Bi", "2d", "1/3", "2/3", 0.225]], "relaxed_in": "r²SCAN", "starting_structure": "a calculated one from the Open Quantum Materials Database", "slab": {"atoms": 20, "thickness_A": 15.9, "surface_cell": {"a": 4.45, "b": 7.18, "gamma": 71.9}}}, "values": {"mean_surface_energy_J_per_m2": 0.69, "work_function_eV": [4.28, 4.38], "mean_tensile_surface_stress_averaged_over_directions_N_per_m": 0.5, "outer_atoms_move_out_from_slab_middle_A": [{"Bi": -0.08}, {"Pd": -0.38}]}, "ground_state": {"method": "r²SCAN", "program": "dft", "energy_above_hull_meV_per_atom": 0, "magnetic_order": "none"}, "notes_on_the_results": {"notes": ["Another cut of this face gives 0.68 J/m²."]}, "run_times": {"this_property": ["The learned potential PET-OMat, first guess at the structure, which DFT may not use (4 atoms): 9 s on 4 vCPUs (AMD EPYC).", "The learned potential PET-OMat, screening and relaxations of candidate slabs, 3 runs (at most 112 atoms): from 20 s (1 face) to 2.7 min (12 faces) on 16 vCPUs, summing to 3.6 min.", "r²SCAN relaxation in a fixed cell, 5 runs (cell with vacuum): from 19 s (12 atoms, 81 k-points, 6 steps) to 2.5 min (40 atoms, 30 k-points, 6 steps) on 16 vCPUs, summing to 5.3 min.", "r²SCAN single point, 6 runs: from 22 s (8 atoms, 1,248 k-points) to 2.1 min (40 atoms, 56 k-points, cell with vacuum) on 16 vCPUs (AMD EPYC), summing to 5.4 min.", "r²SCAN single point, 4 runs: from 14 s (4 atoms, 2,028 k-points) to 59 s (4 atoms, 2,210 k-points) on 4 vCPUs (AMD EPYC), summing to 2.6 min.", "Together these used 4.0 vCPU-hours.", "These runs were for 5 cuts of its faces together."]}}